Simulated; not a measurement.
{"formula": "RhSnSbO6", "space_group": "P4_2nm", "property": "infrared spectrum", "method": {"name": "r²SCAN, from the harmonic vibrations at Γ and the Born charges", "program": "dft", "known_error": "In our tests of r²SCAN on 200 measured infrared and Raman lines of 41 crystals, half of the frequencies were within 1.6% and nine in ten within 7%, soft ones worst, but no intensity was compared with a measurement."}, "notes": ["By symmetry, the optical modes are 3B1 + 9B2, seen in Raman spectra alone; 8A1 + 14E, seen in both Raman and infrared spectra; and 3A2, seen in neither.", "Only a few kinds of bond are examined in naming a mode's motion, so it may also stretch others.", "The lines are at their harmonic, transverse frequencies. Stability away from Γ wasn't calculated. Intensities are areas, averaged over directions and for a mole of the formula as it's written. A relative one has the largest as 100, and is null where symmetry forbids the line. Brackets give the direction of the field that is absorbed. Only the main shares of the kinetic energy are given.", "The values leave out spin–orbit coupling.", "The remaining notes are on the crystal's structure and ground state.", "In our tests on compounds of Rh, Ir, Pd, Pt or Au with oxygen or a halogen, the gap in r²SCAN was typically 30 to 50% narrower than HSE06's, which may itself be too wide."], "caution": "Some of these results are doubtful; see the notes after them.", "structure": {"cell": {"a": 4.673, "c": 9.451}, "sites": [["Rh", "2a", 0, 0, 0], ["Sn", "2a", 0, 0, 0.3331], ["Sb", "2a", 0, 0, 0.6657], ["O", "4c", 0.1891, 0.1891, 0.8299], ["O", "4c", 0.193, 0.193, 0.5037], ["O", "4c", 0.1972, 0.1972, 0.1659]], "relaxed_in": "r²SCAN", "starting_structure": "a calculated one from the Alexandria database"}, "values": {"infrared_active_lines": 22, "strongest_line_cm-1": 517, "its_intensity_km_per_mol": 1854, "total_intensity_km_per_mol": 6333, "highest_polar_longitudinal_frequency_cm-1": 758, "lines": [{"frequency_cm-1": 101, "symmetry": "B1", "relative_intensity": null, "raman_active": true, "kinetic_energy": "O 100%"}, {"frequency_cm-1": 110, "symmetry": "E (⊥ c)", "relative_intensity": 0, "raman_active": true, "kinetic_energy": "Sn 53%, Sb 39%"}, {"frequency_cm-1": 153, "symmetry": "E (⊥ c)", "relative_intensity": 0, "raman_active": true, "kinetic_energy": "Rh 45%, Sb 21%, Sn 18%"}, {"frequency_cm-1": 180, "symmetry": "B2", "relative_intensity": null, "raman_active": true, "kinetic_energy": "Sn 44%, Sb 30%, Rh 19%"}, {"frequency_cm-1": 199, "symmetry": "E (⊥ c)", "relative_intensity": 6, "raman_active": true, "kinetic_energy": "Sn 44%, O 40%"}, {"frequency_cm-1": 206, "symmetry": "A2", "relative_intensity": null, "raman_active": false, "kinetic_energy": "O 100%"}, {"frequency_cm-1": 227, "symmetry": "E (⊥ c)", "relative_intensity": 17, "raman_active": true, "kinetic_energy": "O 56%, Sb 21%, Rh 18%"}, {"frequency_cm-1": 236, "symmetry": "A2", "relative_intensity": null, "raman_active": false, "kinetic_energy": "O 100%"}, {"frequency_cm-1": 254, "symmetry": "E (⊥ c)", "relative_intensity": 0, "raman_active": true, "kinetic_energy": "O 46%, Sb 29%, Sn 21%"}, {"frequency_cm-1": 261, "symmetry": "B2", "relative_intensity": null, "raman_active": true, "kinetic_energy": "Rh 65%, Sn 19%"}, {"frequency_cm-1": 264, "symmetry": "B2", "relative_intensity": null, "raman_active": true, "kinetic_energy": "Sb 54%, Sn 28%, O 16%"}, {"frequency_cm-1": 280, "symmetry": "E (⊥ c)", "relative_intensity": 5, "raman_active": true, "kinetic_energy": "O 36%, Sb 28%, Rh 25%"}, {"frequency_cm-1": 286, "symmetry": "A1 (∥ c)", "relative_intensity": 3, "raman_active": true, "kinetic_energy": "Sn 68%, Rh 16%"}, {"frequency_cm-1": 286, "symmetry": "E (⊥ c)", "relative_intensity": 6, "raman_active": true, "kinetic_energy": "O 72%, Rh 22%"}, {"frequency_cm-1": 300, "symmetry": "B1", "relative_intensity": null, "raman_active": true, "kinetic_energy": "O 100%"}, {"frequency_cm-1": 311, "symmetry": "A1 (∥ c)", "relative_intensity": 3, "raman_active": true, "kinetic_energy": "Sb 51%, Rh 46%"}, {"frequency_cm-1": 316, "symmetry": "E (⊥ c)", "relative_intensity": 21, "raman_active": true, "kinetic_energy": "Rh 41%, O 37%"}, {"frequency_cm-1": 340, "symmetry": "B1", "relative_intensity": null, "raman_active": true, "kinetic_energy": "O 100%"}, {"frequency_cm-1": 350, "symmetry": "A2", "relative_intensity": null, "raman_active": false, "kinetic_energy": "O 100%"}, {"frequency_cm-1": 517, "symmetry": "A1 (∥ c)", "relative_intensity": 100, "raman_active": true, "kinetic_energy": "O 79%", "motion": "stretches Rh–O"}, {"frequency_cm-1": 527, "symmetry": "E (⊥ c)", "relative_intensity": 0, "raman_active": true, "kinetic_energy": "O 96%"}, {"frequency_cm-1": 531, "symmetry": "E (⊥ c)", "relative_intensity": 3, "raman_active": true, "kinetic_energy": "O 97%", "motion": "stretches Rh–O"}, {"frequency_cm-1": 536, "symmetry": "B2", "relative_intensity": null, "raman_active": true, "kinetic_energy": "O 94%", "motion": "stretches Rh–O"}, {"frequency_cm-1": 555, "symmetry": "E (⊥ c)", "relative_intensity": 67, "raman_active": true, "kinetic_energy": "O 93%", "motion": "stretches Rh–O and Sb–O"}, {"frequency_cm-1": 582, "symmetry": "E (⊥ c)", "relative_intensity": 0, "raman_active": true, "kinetic_energy": "O 96%"}, {"frequency_cm-1": 586, "symmetry": "A1 (∥ c)", "relative_intensity": 3, "raman_active": true, "kinetic_energy": "O 98%", "motion": "stretches Rh–O"}, {"frequency_cm-1": 596, "symmetry": "A1 (∥ c)", "relative_intensity": 11, "raman_active": true, "kinetic_energy": "O 97%", "motion": "stretches Sb–O"}, {"frequency_cm-1": 621, "symmetry": "B2", "relative_intensity": null, "raman_active": true, "kinetic_energy": "O 89%", "motion": "stretches Rh–O and Sb–O"}, {"frequency_cm-1": 626, "symmetry": "E (⊥ c)", "relative_intensity": 3, "raman_active": true, "kinetic_energy": "O 96%", "motion": "stretches Sb–O and Rh–O"}, {"frequency_cm-1": 648, "symmetry": "B2", "relative_intensity": null, "raman_active": true, "kinetic_energy": "O 87%"}, {"frequency_cm-1": 660, "symmetry": "E (⊥ c)", "relative_intensity": 93, "raman_active": true, "kinetic_energy": "O 92%", "motion": "stretches Sb–O"}, {"frequency_cm-1": 670, "symmetry": "A1 (∥ c)", "relative_intensity": 0, "raman_active": true, "kinetic_energy": "O 100%", "motion": "stretches Sb–O"}, {"frequency_cm-1": 694, "symmetry": "B2", "relative_intensity": null, "raman_active": true, "kinetic_energy": "O 96%", "motion": "stretches Sb–O"}, {"frequency_cm-1": 746, "symmetry": "B2", "relative_intensity": null, "raman_active": true, "kinetic_energy": "O 97%", "motion": "stretches Rh–O and Sb–O"}, {"frequency_cm-1": 753, "symmetry": "A1 (∥ c)", "relative_intensity": 0, "raman_active": true, "kinetic_energy": "O 99%", "motion": "stretches Sb–O and Rh–O"}, {"frequency_cm-1": 757, "symmetry": "A1 (∥ c)", "relative_intensity": 0, "raman_active": true, "kinetic_energy": "O 98%", "motion": "stretches Rh–O and Sb–O"}, {"frequency_cm-1": 768, "symmetry": "B2", "relative_intensity": null, "raman_active": true, "kinetic_energy": "O 99%", "motion": "stretches Sb–O and Rh–O"}]}, "ground_state": {"method": "r²SCAN", "program": "dft", "energy_above_hull_meV_per_atom": 2, "magnetic_order": "none"}, "notes_on_the_results": {"notes": ["The second strongest line, at 660 cm⁻¹, is 93% as strong as the strongest, so a small error could make them change places.", "The Born charges, as means over directions and each element's atoms, are 2.48 for Rh, 4.44 for Sn, 5.09 for Sb and −2.00 for O. A line's dipole needn't follow from the mean Born charges, since their principal values run from 1.46 to 3.08 for Rh and from −3.13 to −1.07 for O."]}, "run_times": {"this_property": ["r²SCAN DFPT Γ-point phonons, permittivity and Born charges with their ground state (18 atoms, 100 k-points, further k-points of its own for the field's response): 2.1 min on 16 vCPUs (Intel Xeon)."]}}